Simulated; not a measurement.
{"formula": "Ag2Ga2SeS3", "space_group": "C2", "property": "self-trapping of a carrier as a small polaron", "of": {"carrier": "electron"}, "method": {"name": "r²SCAN supercell at one k-point, searched from several distortions in PBEsol, with the carrier's self-interaction avoided by taking its energy from an orbital of the distorted, neutral cell and its forces from a run with a twentieth of it", "program": "VASP 6.6.1, with our DFT code for the permittivities", "known_error": "In 34 cases in oxides and halides, of which only three were free holes, it agreed with measurement on whether a carrier traps itself."}, "notes": ["A starting distortion around a single atom was calculated for Ga, and for no other element.", "Only a few of the crystal's bonds and sites were distorted, so a trap elsewhere isn't ruled out.", "The remaining notes are on the crystal's structure and ground state.", "r²SCAN puts Cu's and Ag's filled d levels too high, so such a compound's gap is typically 0.6 to 1.1 eV too narrow, and can close."], "values": {"trapping_energy_eV": 0.0}, "structure": {"cell": {"a": 11.988, "b": 5.763, "c": 5.877, "beta": 118.54}, "sites": [["Ag", "4c", 0.135, 0, 0.871], ["Ga", "4c", 0.126, 0.4825, 0.3803], ["Se", "2a", 0, 0.7101, 0], ["S", "2b", 0, 0.2732, 0.5], ["S", "4c", 0.249, 0.2322, 0.2919]], "relaxed_in": "r²SCAN", "starting_structure": "a calculated one from the Materials Project"}, "ground_state": {"method": "r²SCAN", "program": "our DFT code", "energy_above_hull_meV_per_atom": 3, "magnetic_order": "none"}, "notes_on_the_results": {"notes": ["The supercell has 48 atoms, and its images lie 10.6 Å apart. In that cell, at one mean-value k-point, away from Γ, VASP relaxed two starting distortions with PBEsol, in which none bound the electron, and then the likeliest of them with r²SCAN. In r²SCAN, at that k-point, the undistorted cell's lowest empty orbital is 38% on S, 31% on Ga, 18% on Ag and 13% on Se, counting only what lies within spheres about the atoms, which would miss much of it if it is s-like.", "No self-trapped electron was found. From the likeliest starting structure it spread too far to count as localised in both functionals, even when the forces that it exerts on the atoms were artificially increased. So the trapping energy is given as 0. A large polaron, wider than the cell, isn't ruled out."]}, "run_times": {"this_property": ["Our DFT code, r²SCAN single point (8 atoms, 60 k-points): 12 s on 4 vCPUs (AMD EPYC).", "Our DFT code, r²SCAN DFPT Γ-point phonons, permittivity and Born charges with their ground state (8 atoms, 128 k-points, 726-point k-mesh for the density and further k-points of its own for the field's response): 2.3 min on 16 vCPUs (AMD EPYC).", "pydefect, finite-size charge corrections, 2 runs: 3 s each on 4 vCPUs (AMD EPYC)."]}}